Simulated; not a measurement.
{"formula": "AlCrTiO6", "space_group": "P4_2nm", "property": "relaxed structure and formation energy", "method": {"name": "r²SCAN+U (U = 1 eV on Cr and 1.4 eV on Ti)", "program": "dft", "known_error": "On oxides and halides with a U in our tests, it missed measured formation enthalpies by 0.03 eV per atom and volumes by 1% on average. Its competing phases and elements may have used any of our builds. Put on one zero, their energies agreed within 0.13 meV per atom in nine of ten, but about one magnetic run in fifty ended in another state."}, "notes": ["A learned potential took the relaxation's first steps, and DFT finished it. No distortion of lower symmetry was looked for, except any that an order of spins or orbitals brings, so the crystal may be unstable against one.", "The hull is built from a list of measured and predicted phases of these elements, in the same method. Most of those were relaxed by a learned potential and then loosely by DFT, which in a few left the potential's cell as it was.", "The energies of the metals with a U, and of O₂, F₂ and Cl₂, each have a shift that is fitted to measured formation enthalpies.", "A label such as O1 counts that element's sites, in the structure's order.", "The formation energy is relative to fcc Al, Cr's fitted energy, Ti's fitted energy and O₂'s fitted energy.", "Our list of phases has no other structure of this formula, so none was compared.", "r²SCAN+U can choose the wrong magnetic order, or give one to a crystal that really has none."], "caution": "Some of these results are doubtful; see the notes after them.", "values": {"formation_energy_eV_per_atom": -2.64, "energy_above_hull_meV_per_atom": 99, "band_gap_eV": 0.0, "states_at_fermi_level_per_eV_per_atom": 0.05, "unenhanced_sommerfeld_coefficient_mJ_per_K2_per_mol_of_atoms": 0.11, "density_g_per_cm3": 4.31, "volume_Å3_per_atom": 9.53, "magnetic_order": "ferromagnetic", "kind_of_order_is_decided_in_this_method": false, "net_moment_μB_per_formula_unit": 1.0, "dimensions_of_bonding": 3, "is_polar": true, "nearest_neighbours_Å": {"Cr–O": 1.83, "Al–O": 1.88, "Ti–O": 1.88}, "neighbours": {"Al": "6 O (2 at 1.88, 2 at 1.90 and 2 at 1.91 Å) [AlO₆ octahedron, angles 78 to 98°]", "Cr": "6 O (2 at 1.83, 2 at 1.84 and 2 at 1.94 Å) [CrO₆ octahedron, angles 81 to 99°]", "Ti": "6 O (2 at 1.88, 2 at 1.95 and 2 at 2.04 Å) [TiO₆ octahedron, angles 80 to 98°]", "O1": "1 Cr at 1.83 Å, 1 Al at 1.90 Å and 1 Ti at 1.95 Å", "O2": "1 Al at 1.88 Å, 1 Ti at 1.88 Å and 1 Cr at 1.94 Å", "O3": "1 Cr at 1.84 Å, 1 Al at 1.91 Å and 1 Ti at 2.04 Å"}, "shortest_distances_of_other_pairs_Å": {"Al–Cr": 2.87, "Cr–Ti": 2.87, "Al–Ti": 2.96}, "lowest_mixture_of_other_formulas": [{"formula": "Cr5O12", "space_group": "Pbcn", "share_of_atoms": 0.378, "formation_energy_eV_per_atom": -1.84, "structure_is_from": "the Materials Project"}, {"formula": "TiO2", "space_group": "I4_1/amd", "share_of_atoms": 0.333, "formation_energy_eV_per_atom": -3.301, "structure_is_from": "the Materials Project"}, {"formula": "Al2O3", "space_group": "R-3c", "share_of_atoms": 0.278, "formation_energy_eV_per_atom": -3.397, "structure_is_from": "the Materials Project"}, {"formula": "O2", "share_of_atoms": 0.011}], "energy_above_that_mixture_meV_per_atom": 99}, "structure": {"cell": {"a": 4.441, "c": 8.698}, "sites": [["Al", "2a", 0, 0, 0], ["Cr", "2a", 0, 0, 0.3296], ["Ti", "2a", 0, 0, 0.6598], ["O", "4c", 0.1904, 0.1904, 0.17], ["O", "4c", 0.2004, 0.2004, 0.4987], ["O", "4c", 0.2077, 0.2077, 0.84]], "relaxed_in": "r²SCAN+U (U = 1 eV on Cr and 1.4 eV on Ti)", "before_relaxation": {"source": "a calculated one from the Alexandria database", "space_group": "P4_2nm", "cell": {"a": 4.518, "c": 8.78}, "sites": [["Al", "2a", 0, 0, 0], ["Cr", "2a", 0, 0, 0.3326], ["Ti", "2a", 0, 0, 0.6637], ["O", "4c", 0.1921, 0.1921, 0.1673], ["O", "4c", 0.2012, 0.2012, 0.5001], ["O", "4c", 0.202, 0.202, 0.8382]]}}, "notes_on_the_results": {"notes": ["The states at the Fermi level are averaged over about 0.1 eV. Its bands overlap so little that this average may be what gives it most of them, so they and the Sommerfeld coefficient are only rough.", "Through its 6 O, Al shares edges with 1 Cr and 1 Ti, and corners with 4 Cr and 4 Ti. Through its 6 O, Cr shares edges with 1 Al and 1 Ti, and corners with 4 Al and 4 Ti. Through its 6 O, Ti shares edges with 1 Al and 1 Cr, and corners with 4 Al and 4 Cr.", "The TiO₂ in the mixture lies 8 meV per atom below its usual form, which is in space group P4_2/mnm (COD 9001681).", "The magnetic order is undecided, since the lowest states are too close to rank with confidence.", "Occupations of the d shells' natural orbitals, out of 1 for each spin, with U = 1 eV on Cr and 1.4 eV on Ti: Cr, majority 0.98, 0.50, 0.45, 0.44, 0.41 and minority 0.38 × 2, 0.27, 0.25, 0.13; Ti, majority 0.30 × 2, 0.18, 0.17, 0.12 and minority 0.30, 0.28, 0.17, 0.16, 0.12.", "The electrons with a U may settle in several states, and this is the lowest that a search found in this cell.", "It has no gap, as the valence and conduction bands overlap, by at least 0.03 eV.", "The crystal comes out as a metal with its U, which suits insulators: a U favours moments, and an order of charges or orbitals that would open a gap can be missed."]}, "run_times": {"relaxation_and_ground_state": ["The learned potential PET-OMat, first guess at the structure, which DFT may not use (18 atoms): 8 s on 4 vCPUs (Intel Xeon).", "r²SCAN+U single point, 12 runs (18 atoms): from 15 s (192 k-points, light settings) to 35 s (75 k-points, spin-polarised) on 4 vCPUs (AMD EPYC), summing to 4.8 min.", "r²SCAN+U single point, 11 runs (spin-polarised): from 14 s (18 atoms, 192 k-points, light settings) to 44 s (36 atoms, 98 k-points, light settings) on 16 vCPUs (AMD EPYC), summing to 4.9 min.", "r²SCAN+U search for the lowest filling of the orbitals, 2 runs (18 atoms, 18 k-points, spin-polarised, light settings): 14 to 80 s each on 4 vCPUs (AMD EPYC).", "r²SCAN+U relaxation (18 atoms, 216 k-points, spin-polarised, 7 steps): 33 s on 16 vCPUs (AMD EPYC).", "r²SCAN+U single point, 3 runs (spin-polarised): from 33 s (18 atoms, 512 k-points) to 2.6 min (72 atoms, 64 k-points, light settings) on 16 vCPUs (AMD EPYC), summing to 4.0 min.", "r²SCAN+U single point, 7 runs (18 atoms, spin-polarised, light settings): from 10 s (36 k-points) to 26 s (256 k-points) on 4 vCPUs (AMD EPYC), summing to 1.7 min.", "r²SCAN+U single point with band energies, 4 runs (18 atoms, 512 k-points, spin-polarised): from 19 s (bands at 7 k-points) to 71 s (bands at 413 k-points) on 16 vCPUs (AMD EPYC), summing to 2.5 min.", "Together these used 3.7 vCPU-hours."]}}